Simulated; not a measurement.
{"formula": "Sb4Te2Se", "space_group": "R-3m", "property": "relaxed structure and formation energy", "method": {"name": "r²SCAN+rVV10", "program": "dft", "known_error": "On layered crystals in our tests, it missed measured formation enthalpies by 0.08 eV per atom and volumes by 1.9% on average. Its competing phases and elements may have used one too. Put on one zero, their energies agreed within 0.13 meV per atom in nine of ten, but about one magnetic run in fifty ended in another state."}, "notes": ["The values with spin–orbit coupling rest on a further run, with no atom moved. All the others leave it out.", "The hull is built from a list of measured and predicted phases of these elements, in the same method. Most of those were relaxed by a learned potential and then loosely by DFT, which in a few left the potential's cell as it was.", "A label such as Sb1 counts that element's sites, in the structure's order.", "The formation energy is relative to rhombohedral Sb, trigonal Te and trigonal Se.", "Our list of phases has no other structure of this formula, so none was compared."], "caution": "Some of these results are doubtful; see the notes after them.", "values": {"formation_energy_eV_per_atom": -0.135, "energy_above_hull_meV_per_atom": 4, "cohesive_energy_eV_per_atom": 2.83, "band_gap_eV": 0.0, "states_at_fermi_level_per_eV_per_atom": 0.04, "unenhanced_sommerfeld_coefficient_mJ_per_K2_per_mol_of_atoms": 0.09, "density_g_per_cm3": 6.28, "volume_Å3_per_atom": 31.04, "magnetic_order": "none", "formation_energy_with_spin_orbit_eV_per_atom": -0.128, "band_gap_with_spin_orbit_eV": 0.0, "states_at_fermi_level_with_spin_orbit_per_eV_per_atom": 0.08, "dimensions_of_bonding": 2, "is_polar": false, "nearest_neighbours_Å": {"Sb–Sb": 2.9, "Sb–Te": 2.98, "Sb–Se": 3.01}, "neighbours": {"Sb1": "3 Sb at 2.90 Å [trigonal pyramid]", "Sb2 and Sb4": "3 Te at 2.98 to 2.99 Å and 3 Se at 3.01 to 3.02 Å [SbTe₃Se₃ octahedron]", "Sb3": "6 Sb (3 at 2.90 and 3 at 3.43 Å) [octahedron, uneven bonds, angles 76 to 94°]", "Te1 and Te2": "3 Sb at 2.98 to 2.99 Å", "Se": "6 Sb (3 at 3.01 and 3 at 3.02 Å)"}, "lowest_mixture_of_other_formulas": [{"formula": "Sb2Te2Se", "space_group": "R-3m", "share_of_atoms": 0.714, "formation_energy_eV_per_atom": -0.194, "structure_is_from": "the Materials Project"}, {"formula": "Sb", "share_of_atoms": 0.286}], "energy_above_that_mixture_meV_per_atom": 4}, "structure": {"cell": {"a": 4.236, "c": 83.889}, "sites": [["Sb", "6c", 0, 0, 0.0328], ["Sb", "6c", 0, 0, 0.2473], ["Sb", "6c", 0, 0, 0.319], ["Sb", "6c", 0, 0, 0.4613], ["Te", "6c", 0, 0, 0.1849], ["Te", "6c", 0, 0, 0.3988], ["Se", "6c", 0, 0, 0.1069]], "relaxed_in": "r²SCAN+rVV10", "before_relaxation": {"source": "a calculated one, made by putting other elements into a structure from the Materials Project or the Crystallography Open Database and relaxing it with the learned potential PET-OMat", "space_group": "R-3m", "cell": {"a": 4.325, "c": 83.902}, "sites": [["Sb", "6c", 0, 0, 0.033], ["Sb", "6c", 0, 0, 0.2483], ["Sb", "6c", 0, 0, 0.3185], ["Sb", "6c", 0, 0, 0.4602], ["Te", "6c", 0, 0, 0.1866], ["Te", "6c", 0, 0, 0.3982], ["Se", "6c", 0, 0, 0.1056]]}}, "notes_on_the_results": {"notes": ["DFT reaches this structure both by itself and after a learned potential has taken the relaxation's first steps. No distortion of lower symmetry was looked for, except any that an order of spins or orbitals brings, so the crystal may be unstable against one.", "The states at the Fermi level are averaged over about 0.1 eV. Its bands overlap so little that this average may be what gives it most of them, so they and the Sommerfeld coefficient are only rough.", "The strongest bonds, judged by their lengths, form layers, and the shortest contact between those is Sb–Sb at 3.43 Å.", "No moments survive from a start with parallel spins.", "It has no gap, as the valence and conduction bands overlap, by at least 0.10 eV.", "With spin–orbit coupling it has no gap, as the valence and conduction bands overlap by at least 0.13 eV. Without it there is none, as they overlap by at least 0.10 eV. The two overlaps come from different k-points, so a change in them needn't all be the coupling's.", "Its bands, in r²SCAN+rVV10, touch or overlap only slightly, and that functional can close a real gap."]}, "run_times": {"relaxation_and_ground_state": ["The learned potential PET-MAD, first guess at the structure, which DFT may not use (14 atoms): 10 s on 4 vCPUs (Intel Xeon).", "r²SCAN+rVV10 single point, 4 runs (14 atoms, 49 k-points): from 9 s (light settings) to 13 s (spin-polarised) on 4 vCPUs, summing to 44 s.", "r²SCAN+rVV10 relaxation, 5 runs (14 atoms): from 18 s (49 k-points, 4 steps) to 46 s (256 k-points, 6 steps) on 4 vCPUs, summing to 2.4 min.", "r²SCAN+rVV10 single point with band energies, 3 runs (14 atoms, 121 k-points): from 24 s (bands at 22 k-points) to 27 s (bands at 60 k-points) on 4 vCPUs, summing to 75 s.", "r²SCAN+rVV10 single point with band energies, 2 runs (14 atoms, 121 k-points): 9 s (bands at 40 k-points) and 25 s (bands at 182 k-points) on 16 vCPUs.", "r²SCAN+rVV10 single point with density of states (14 atoms, 49 k-points, 392-point k-mesh for the density of states): 69 s on 4 vCPUs (Intel Xeon Platinum 8488C).", "r²SCAN+rVV10+SOC single point with density of states (14 atoms, 49 k-points, 392-point k-mesh for the density of states): 3.2 min on 16 vCPUs (AMD EPYC).", "r²SCAN+rVV10+SOC single point with band energies (14 atoms, 49 k-points, bands at 10 k-points): 13 s on 16 vCPUs (AMD EPYC).", "Together these used 87 vCPU-minutes."]}}